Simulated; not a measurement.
{"formula": "AgMnRhCl6", "space_group": "P-31c", "property": "magnetocrystalline anisotropy and orbital moments", "method": {"name": "r²SCAN with spin–orbit coupling, in the projected form, by second variation", "program": "dft", "known_error": "On insulators with first-row d³ or high-spin d⁵ ions in our tests, it missed the measured anisotropy by up to 0.35 meV per magnetic atom. On eight of those in the DFT code, second variation missed by up to 0.13 meV, which was half of that crystal's measured value, and gave the wrong sign for one with a tiny anisotropy. r²SCAN has no unique form for spins that can tilt. On 60 random magnets with small cells, in the DFT code but with older PAW data and coarser k-meshes, the spin–orbit part in its multicollinear form, which we trust less, differed from the projected form's by a median of 21%, and had the other sign for 6. In the projected form, second variation came within 10% of self-consistent runs for 56 of the 58 of those that had both."}, "notes": ["These values belong to the calculated collinear order, which may well not be the real one, and another order would have others.", "Spin–orbit coupling is added to the collinear state by second variation. In r²SCAN the spin moments within atomic spheres are Mn ±4.45 μB. This calculation leaves out the U, so its moments and gap differ from the ground state's. Without spin–orbit coupling, and on a rough k-mesh, the gap is about 1.5 eV.", "The anisotropy is for 0 K, and includes the dipolar energy. We haven't tested the orbital moments against measurements.", "The remaining notes are on the crystal's structure and ground state.", "In our tests on five chlorides and bromides, the gap in r²SCAN with a U was up to 1.5 eV too narrow.", "r²SCAN+U can choose the wrong magnetic order, or give one to a crystal that really has none."], "caution": "Some of these results are doubtful; see the notes after them.", "values": {"anisotropy_constant_MJ_per_m3": -0.023, "anisotropy_energy_meV_per_magnetic_atom": -0.03, "easy_plane_at_right_angles_to": "c", "direction_is_clear_of_the_known_error": false, "orbital_moments_μB": {"spins along c": {"Mn": 0.005}, "spins along [1 −1 0]": {"Mn": 0.004}}}, "structure": {"cell": {"a": 6.289, "c": 11.79}, "sites": [["Ag", "2b", 0, 0, 0], ["Mn", "2c", "1/3", "2/3", 0.25], ["Rh", "2d", "2/3", "1/3", 0.25], ["Cl", "12i", 0.0217, 0.3667, 0.6342]], "relaxed_in": "r²SCAN+U (U = 1.7 eV on Mn)", "starting_structure": "a calculated one from the Alexandria database"}, "ground_state": {"method": "r²SCAN+U", "program": "dft", "energy_above_hull_meV_per_atom": 11, "magnetic_order": "antiferromagnetic", "kind_of_order_is_decided_in_this_method": false}, "notes_on_the_results": {"notes": ["In the calculated order, spins are parallel out to 6.29 Å, and opposed in all of the Mn–Mn pairs at 6.92 Å and in all at 9.35 Å. The real crystal's pattern can be another.", "The spins come out lying in the plane at right angles to c. Along c they cost 0.0296 meV per magnetic atom more, so K = −0.0235 MJ/m³. K is less than semilocal functionals usually miss by in an insulator, so which direction is easier isn't settled.", "In meV per magnetic atom, the energy along [1 −1 0] less that along c is made of +0.014 from spin–orbit coupling in second variation and −0.044 from the dipolar fields between the atoms (without a sample's shape). Half the change in each element's spin–orbit energy is Ag −0.002, Mn +0.008, Rh −0.001, Cl +0.008. That splits what two elements cause together equally between them, and would add up to the first part if second order were exact.", "Orbital moments are means over a site's atoms, projected on orthogonalised (Löwdin) atomic orbitals, in second variation, and positive where parallel to the atom's spin.", "The dipolar part is summed over the spin density of the run without spin–orbit coupling. It leaves out each atom's field on itself, taking an atom to be all the points that lie nearest to it. With touching spheres as the atoms, it would be −0.042 meV per magnetic atom, in place of −0.044.", "In its projected form, r²SCAN sees the spin density only along the direction that is being tested, so a tilt of the spins away from that direction has no exchange field.", "The finest k-mesh has 256 points, with a smearing of 0.05 eV. The directions are compared by their free energies at that smearing. The PAW data and the cutoff, of 528 eV, are the defaults of the DFT code.", "The remaining notes are on the crystal's structure and ground state.", "The magnetic order is undecided, since the lowest states are too close to rank with confidence.", "The gap depends on the order: in r²SCAN+U and on the same k-points, another state, with a net moment of 5.0 μB per formula unit, has a gap that is 0.14 eV narrower."]}, "run_times": {"this_property": ["r²SCAN single point (18 atoms, 32 k-points, spin-polarised): 22 s on 4 vCPUs (Intel Xeon).", "NumPy and SciPy, dipolar sum over the spin density: 22 s on 4 vCPUs (Intel Xeon).", "r²SCAN single point with force-theorem magnetic anisotropy, continued from the converged state, 2 runs (18 atoms, 32 k-points, spin-polarised): 72 s and 2.8 min (256-point k-mesh for the non-self-consistent bands) on 4 vCPUs (Intel Xeon).", "Together these used 19 vCPU-minutes."]}}